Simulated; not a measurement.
{"molecule": "OsO2Cl2", "what": "How dichlorodioxoosmium ionises, takes up an electron and breaks into ions, in the gas", "formula": "Cl2O2Os", "about": "Each species is calculated as one molecule in vacuum, in its lowest form found. Molecules are chosen to fill series, and some have never been made.", "series": ["The ions of MO2Cl2, in the gas", "The ions of OsOₙCl2, in the gas", "The ions of OsO2Clₙ, in the gas", "Ions by the loss of O from MO2Cl2, in the gas", "Ions by the loss of O from OsO2Clₙ, in the gas", "Ions by the loss of Cl from MO2Cl2, in the gas", "Ions by the loss of Cl from OsOₙCl2, in the gas"], "method": {"program": "PySCF 2.15.1, with density fitting. Our own code converges most of its orbitals, by direct minimisation, moves the atoms, and does some of its sums in a faster order.", "structures": "Relaxed in ωB97X-D3(BJ) and def2-TZVP (def2-SVP on C and H past 12 atoms), with core potentials beyond Kr, and with diffuse s and p functions for an anion. Differences of its forces gave the harmonic vibrations. Hirshfeld's charges and spins rest on spherical, spin-restricted Hartree–Fock atoms in their ground configurations, with fractional fillings.", "search": "A neutral's shapes, conformers and spins were searched with the learned potential OrbMol-v2, and then with DFT. Each ion was relaxed in its likely spins, first in def2-SVP, from the neutral's structure, from forms that the potential proposed and, with up to 8 atoms, from stretched and bent ones. It's the lowest form that any start reached, even if its bonds changed. Other isomers weren't searched for, and may lie lower.", "energies": "Differences of single points on those structures, with all electrons and scalar relativity (X2C), in x2c-TZVPPall with diffuse s, p and d functions (on H, x2c-TZVPall with a diffuse s). Each electronic state is the lowest found in ωB97X-D3(BJ), and the other methods start from it. Open shells are unrestricted, and so is a singlet where that was found to lower it. The main method is ωB97M-V, whose VV10 term is added after convergence, and B2GP-PLYP is a double hybrid. Each species has the spin that is lowest in ωB97M-V, unless all three other functionals put another lower. PBE0, and r²SCAN more so, tend to spread a hole or an extra electron too widely, which makes such ions too stable. An anion counts only if it holds its electron, in ωB97M-V and at its own structure, since the energy of one that doesn't depends on the basis.", "CCSD(T)": "On BHandHLYP's determinant of the same state, in x2c-QZVPPall with diffuse s to f functions (on H, x2c-TZVPPall with diffuse s and p). The empty orbitals are cut to the natural ones with fillings over about 10⁻⁴, and MP2 adds the rest. The valence is correlated, with the outer core of groups 1 to 12 and the filled d shell of groups 13 and 14. It isn't extrapolated to a complete basis.", "shared_terms": "Every method's value includes the same spin–orbit shift, from two-component X2C with Boettger's screening, in a split-valence basis, with 30% exact and 70% non-collinear Slater exchange, whose spin part is scaled where a transition metal's spin would otherwise change. In tests that scaling itself lowered a state by up to 0.14 eV (2% of an ionisation energy), and which states had it isn't recorded. The shift can also miss much of a degenerate level's lowering, which matters most in small radicals of heavy metals. Adiabatic values and thresholds are for 0 K, with the same unscaled zero-point energies. Vertical ones have none. An affinity is positive where the anion lies below the neutral."}, "checks_against_measurements": ["On 24 measured vertical ionisation energies of transition metals' compounds (d⁰ and d¹⁰ halides and oxides, metallocenes and two carbonyls), ωB97M-V is off by a mean of 0.22 eV (2.3%), which passes the limit of 5% that was set beforehand, as do its trends. It had no case like this one, so this counts as unchecked.", "On 23 measured adiabatic ionisation energies of transition metals' compounds (small oxides, carbonyls, Cp compounds and three monofluorides), ωB97M-V is off by a mean of 0.22 eV (2.9%), which passes the limit of 5% that was set beforehand, as do its trends. It had no case like this one, so this counts as unchecked.", "On 36 measured adiabatic electron affinities of transition metals' compounds (mostly oxides and carbonyls, with only two halides), ωB97M-V is off by a mean of 0.20 eV (9.8%), which passes the limit of 12% that was set beforehand, as do its trends. It had no case like this one, so this counts as unchecked.", "On 14 measured vertical detachment energies (two thirds of them of metal halides' closed-shell anions), ωB97M-V is off by a mean of 0.13 eV (2.7%), but that is too few to judge. It gave no value for 1 more. Its mean signed error is -2.0%, and its largest is 0.22 eV. Its differences between related molecules are 17% off, and 5 of the 5 that are clearly not zero have the right sign. The other methods' mean errors are PBE0-D3(BJ) 11.1% on 14, r²SCAN-D4 15.0% on 14, B2GP-PLYP-D3(BJ) 5.4% on 14, CCSD(T) 1.2% on 14.", "On 16 measured thresholds of dissociative ionisation (of halomethanes, three hydrides and three carbonyls), ωB97M-V is off by a mean of 0.25 eV (2.1%), which passes the limit of 3% that was set beforehand, as do its trends. It had no case like this one, so this counts as unchecked.", "Vertical affinities and the other thresholds have no check of their own."], "check_of_the_search": "120 of these molecules, of up to 25 atoms, were drawn at random and calculated again from other starts, with twice the search. Of 63 main-group ones, 59 kept their ionisation energies and adiabatic affinity within 0.05 eV (about 0.5% of an ionisation energy), and in 1 a value changed by over 0.2 eV or only one search found the ion. Of 57 with a transition metal, 54 kept their ionisation energies and adiabatic affinity within 0.05 eV (about 0.5% of an ionisation energy), and in none a value changed by over 0.2 eV or only one search found the ion.", "check_in_a_second_code": "Psi4 1.11 repeated ωB97M-V's single points for 56 small molecules drawn at random, from its own first guess and with no search for the electronic state. Of 99 adiabatic ionisation energies and affinities, 88 agree within 0.02 eV (about 0.2% of an ionisation energy, or 1% of an affinity), and 9 differ by over 0.1 eV. In 8 of those Psi4's total energies are the higher, as they would be if it stopped in a higher state. The median difference is 0.3 meV. ", "doubts": ["Some of these results are doubtful; see the notes after them."], "ionisation": {"vertical_ionisation_energy": {"eV": {"ωB97M-V": 10.23, "PBE0-D3(BJ)": 9.93, "r²SCAN-D4": 9.59, "B2GP-PLYP-D3(BJ)": 9.71, "CCSD(T)": 9.93}, "agreement": "They agree on its sign, and span 0.64 eV (6% of ωB97M-V's).", "of_which_eV": {"spin–orbit": 0.08}}, "adiabatic_ionisation_energy": {"eV": {"ωB97M-V": 9.9, "PBE0-D3(BJ)": 9.6, "r²SCAN-D4": 9.31, "B2GP-PLYP-D3(BJ)": 9.49, "CCSD(T)": 9.72}, "agreement": "They agree on its sign, and span 0.59 eV (6% of ωB97M-V's).", "of_which_eV": {"zero-point": 0.01, "spin–orbit": 0.06}}, "the_ion's_relaxation_from_the_neutral's_structure_in_ωB97M-V_eV": -0.32, "the_orbital_that_is_emptied_in_ωB97M-V": {"percent_on": {"Os 5d": 51, "Cl 3p": 33, "O 2p": 14}, "rms_radius_Å": 1.7, "without_that_electron_it_is_a": "doublet"}}, "attachment": {"vertical_electron_affinity": {"eV": {"ωB97M-V": 2.51, "PBE0-D3(BJ)": 2.39, "r²SCAN-D4": 2.18, "B2GP-PLYP-D3(BJ)": 2.03, "CCSD(T)": 2.2}, "agreement": "They agree on its sign, and span 0.48 eV (19% of ωB97M-V's).", "of_which_eV": {"spin–orbit": 0.05}}, "adiabatic_electron_affinity": {"eV": {"ωB97M-V": 2.94, "PBE0-D3(BJ)": 2.82, "r²SCAN-D4": 2.71, "B2GP-PLYP-D3(BJ)": 2.59, "CCSD(T)": 2.77}, "agreement": "They agree on its sign, and span 0.35 eV (12% of ωB97M-V's).", "of_which_eV": {"zero-point": 0.04, "spin–orbit": 0.06}}, "anion's_vertical_detachment_energy": {"eV": {"ωB97M-V": 3.28, "PBE0-D3(BJ)": 3.14, "r²SCAN-D4": 2.9, "B2GP-PLYP-D3(BJ)": 2.65, "CCSD(T)": 2.88}, "agreement": "They agree on its sign, and span 0.63 eV (19% of ωB97M-V's).", "of_which_eV": {"spin–orbit": 0.02}}, "the_ion's_relaxation_from_the_neutral's_structure_in_ωB97M-V_eV": -0.39, "the_extra_electron's_orbital_in_the_relaxed_anion_in_ωB97M-V": {"percent_on": {"Os 5d": 50, "O 2p": 42, "Cl 3p": 6}, "rms_radius_Å": 1.6, "without_that_electron_it_is_a": "singlet"}}, "breaking": {"a_threshold_is": "The least energy that an electron has to bring, for two parts at rest in their lowest forms. An ion can appear later than that, since no barrier or rate of breaking is calculated, and attachment happens only at the molecule's resonances, which aren't calculated either. A negative threshold means that the step gives out energy. To break a bond into neutrals or an ion pair, an electron usually has to excite the molecule first, which can take several eV more than the energy given. Only the breaks that are listed were calculated, and another, such as one within a ligand or the loss of H2 or HX, may need less.", "breaks": [{"parts": [{"species": "OsOCl2", "name": "dichlorooxoosmium", "spins": {"OsOCl2": "singlet", "OsOCl2⁺": "doublet", "OsOCl2⁻": "doublet"}, "in_ωB97M-V_eV": {"adiabatic ionisation energy": 9.26, "adiabatic electron affinity": 2.43}}, {"species": "O", "name": "oxygen atom", "spins": {"O": "triplet", "O⁺": "quartet", "O⁻": "doublet"}, "in_ωB97M-V_eV": {"adiabatic ionisation energy": 13.79, "adiabatic electron affinity": 1.47}}], "thresholds": [{"bond dissociation energy at 0 K": "OsO2Cl2 → OsOCl2 + O", "eV": {"ωB97M-V": 4.48, "PBE0-D3(BJ)": 4.65, "r²SCAN-D4": 5.15, "B2GP-PLYP-D3(BJ)": 4.94, "CCSD(T)": 4.74}, "agreement": "They agree on its sign, and span 0.67 eV (15% of ωB97M-V's).", "of_which_eV": {"zero-point": -0.1, "spin–orbit": 0.05}}, {"dissociative ionisation": "e⁻ + OsO2Cl2 → OsOCl2⁺ + O + 2 e⁻", "eV": {"ωB97M-V": 13.74, "PBE0-D3(BJ)": 13.73, "r²SCAN-D4": 13.97, "B2GP-PLYP-D3(BJ)": 14.04, "CCSD(T)": 13.93}, "agreement": "They agree on its sign, and span 0.31 eV (2% of ωB97M-V's).", "of_which_eV": {"zero-point": -0.09, "spin–orbit": -0.02}, "dissociation_energy_of_OsO2Cl2⁺_into_these_in_ωB97M-V_eV": 3.84}, {"dissociative ionisation": "e⁻ + OsO2Cl2 → OsOCl2 + O⁺ + 2 e⁻", "eV": {"ωB97M-V": 18.26, "PBE0-D3(BJ)": 18.48, "r²SCAN-D4": 18.84, "B2GP-PLYP-D3(BJ)": 18.59, "CCSD(T)": 18.24}, "agreement": "They agree on its sign, and span 0.60 eV (3% of ωB97M-V's).", "of_which_eV": {"zero-point": -0.1, "spin–orbit": 0.05}, "dissociation_energy_of_OsO2Cl2⁺_into_these_in_ωB97M-V_eV": 8.37}, {"dissociative attachment": "e⁻ + OsO2Cl2 → OsOCl2⁻ + O", "eV": {"ωB97M-V": 2.05, "PBE0-D3(BJ)": 2.3, "r²SCAN-D4": 2.85, "B2GP-PLYP-D3(BJ)": 2.68, "CCSD(T)": 2.38}, "agreement": "They agree on its sign, and span 0.80 eV (39% of ωB97M-V's).", "of_which_eV": {"zero-point": -0.12, "spin–orbit": 0.0}, "dissociation_energy_of_OsO2Cl2⁻_into_these_in_ωB97M-V_eV": 5.0}, {"dissociative attachment": "e⁻ + OsO2Cl2 → OsOCl2 + O⁻", "eV": {"ωB97M-V": 3.01, "PBE0-D3(BJ)": 3.29, "r²SCAN-D4": 3.66, "B2GP-PLYP-D3(BJ)": 3.57, "CCSD(T)": 3.35}, "agreement": "They agree on its sign, and span 0.65 eV (22% of ωB97M-V's).", "of_which_eV": {"zero-point": -0.1, "spin–orbit": 0.05}, "dissociation_energy_of_OsO2Cl2⁻_into_these_in_ωB97M-V_eV": 5.95}, {"ion pair": "e⁻ + OsO2Cl2 → OsOCl2⁺ + O⁻ + e⁻", "eV": {"ωB97M-V": 12.27, "PBE0-D3(BJ)": 12.37, "r²SCAN-D4": 12.48, "B2GP-PLYP-D3(BJ)": 12.67, "CCSD(T)": 12.53}, "agreement": "They agree on its sign, and span 0.40 eV (3% of ωB97M-V's).", "of_which_eV": {"zero-point": -0.09, "spin–orbit": -0.02}}]}, {"parts": [{"species": "OsO2Cl", "name": "chlorodioxoosmium", "spins": {"OsO2Cl": "doublet", "OsO2Cl⁺": "singlet", "OsO2Cl⁻": "singlet"}, "in_ωB97M-V_eV": {"adiabatic ionisation energy": 10.0, "adiabatic electron affinity": 2.88}}, {"species": "Cl", "name": "chlorine atom", "spins": {"Cl": "doublet", "Cl⁺": "triplet", "Cl⁻": "singlet"}, "in_ωB97M-V_eV": {"adiabatic ionisation energy": 12.99, "adiabatic electron affinity": 3.59}}], "thresholds": [{"bond dissociation energy at 0 K": "OsO2Cl2 → OsO2Cl + Cl", "eV": {"ωB97M-V": 2.45, "PBE0-D3(BJ)": 2.55, "r²SCAN-D4": 2.62, "B2GP-PLYP-D3(BJ)": 2.57, "CCSD(T)": 2.46}, "agreement": "They agree on its sign, and span 0.17 eV (7% of ωB97M-V's).", "of_which_eV": {"zero-point": -0.05, "spin–orbit": -0.03}}, {"dissociative ionisation": "e⁻ + OsO2Cl2 → OsO2Cl⁺ + Cl + 2 e⁻", "eV": {"ωB97M-V": 12.44, "PBE0-D3(BJ)": 12.47, "r²SCAN-D4": 12.4, "B2GP-PLYP-D3(BJ)": 12.22, "CCSD(T)": 12.24}, "agreement": "They agree on its sign, and span 0.25 eV (2% of ωB97M-V's).", "of_which_eV": {"zero-point": -0.04, "spin–orbit": -0.1}, "dissociation_energy_of_OsO2Cl2⁺_into_these_in_ωB97M-V_eV": 2.55}, {"dissociative ionisation": "e⁻ + OsO2Cl2 → OsO2Cl + Cl⁺ + 2 e⁻", "eV": {"ωB97M-V": 15.44, "PBE0-D3(BJ)": 15.52, "r²SCAN-D4": 15.64, "B2GP-PLYP-D3(BJ)": 15.46, "CCSD(T)": 15.36}, "agreement": "They agree on its sign, and span 0.28 eV (2% of ωB97M-V's).", "of_which_eV": {"zero-point": -0.05, "spin–orbit": 0.0}, "dissociation_energy_of_OsO2Cl2⁺_into_these_in_ωB97M-V_eV": 5.54}, {"dissociative attachment": "e⁻ + OsO2Cl2 → OsO2Cl⁻ + Cl", "eV": {"ωB97M-V": -0.43, "PBE0-D3(BJ)": -0.16, "r²SCAN-D4": 0.11, "B2GP-PLYP-D3(BJ)": -0.09, "CCSD(T)": -0.36}, "agreement": "They disagree on its sign, and span 0.54 eV (126% of ωB97M-V's).", "of_which_eV": {"zero-point": -0.06, "spin–orbit": 0.02}, "dissociation_energy_of_OsO2Cl2⁻_into_these_in_ωB97M-V_eV": 2.52}, {"dissociative attachment": "e⁻ + OsO2Cl2 → OsO2Cl + Cl⁻", "eV": {"ωB97M-V": -1.14, "PBE0-D3(BJ)": -0.97, "r²SCAN-D4": -0.96, "B2GP-PLYP-D3(BJ)": -0.94, "CCSD(T)": -1.06}, "agreement": "They agree on its sign, and span 0.20 eV (18% of ωB97M-V's).", "of_which_eV": {"zero-point": -0.05, "spin–orbit": 0.01}, "dissociation_energy_of_OsO2Cl2⁻_into_these_in_ωB97M-V_eV": 1.81}, {"ion pair": "e⁻ + OsO2Cl2 → OsO2Cl⁺ + Cl⁻ + e⁻", "eV": {"ωB97M-V": 8.86, "PBE0-D3(BJ)": 8.95, "r²SCAN-D4": 8.82, "B2GP-PLYP-D3(BJ)": 8.71, "CCSD(T)": 8.72}, "agreement": "They agree on its sign, and span 0.24 eV (3% of ωB97M-V's).", "of_which_eV": {"zero-point": -0.04, "spin–orbit": -0.06}}]}], "notes": ["In ωB97M-V the lowest dissociative ionisation here is e⁻ + OsO2Cl2 → OsO2Cl⁺ + Cl + 2 e⁻, at 12.44 eV. It's the lowest in the other methods too.", "In ωB97M-V the lowest dissociative attachment here is e⁻ + OsO2Cl2 → OsO2Cl + Cl⁻, at -1.14 eV. It's the lowest in the other methods too."]}, "structures": [{"species": "OsO2Cl2", "spin": "singlet", "spins_relaxed": ["singlet", "triplet"], "starts_relaxed": {"by the learned potential": 22, "by DFT": 10}, "in_ωB97X-D3(BJ)": {"parts": [{"part": "Os", "count": 1, "Hirshfeld_charge_e": 0.66}, {"part": "O", "count": 2, "distances_Å": {"Os–O": 1.672}, "Hirshfeld_charge_e": -0.22}, {"part": "Cl", "count": 2, "distances_Å": {"Os–Cl": 2.237}, "Hirshfeld_charge_e": -0.11}], "angles_degrees": {"Cl–Os–Cl": [88], "Cl–Os–O": [109], "O–Os–O": [126]}, "zero_point_energy_eV": 0.25, "harmonic_wavenumbers_cm⁻¹": "156 164 203 216 308 427 437 1032 1096", "atoms_Å": "Os 0.000 0.000 0.000; O -1.587 -0.508 -0.132; O 0.712 0.634 1.374; Cl 0.509 1.290 -1.755; Cl 1.345 -1.557 -0.877"}}, {"species": "OsO2Cl2⁺", "spin": "doublet", "⟨S²⟩_in_ωB97M-V": 0.76, "starts_relaxed": {"by the learned potential": 22, "by DFT": 9}, "in_ωB97X-D3(BJ)": {"parts": [{"part": "Os", "count": 1, "Hirshfeld_charge_e": 0.88, "Hirshfeld_spin": 0.53}, {"part": "O", "count": 2, "distances_Å": {"Os–O": 1.657}, "Hirshfeld_charge_e": -0.08, "Hirshfeld_spin": 0.07}, {"part": "Cl", "count": 2, "distances_Å": {"Os–Cl": 2.165}, "Hirshfeld_charge_e": 0.14, "Hirshfeld_spin": 0.16}], "angles_degrees": {"Cl–Os–Cl": [100], "Cl–Os–O": [109], "O–Os–O": [118]}, "zero_point_energy_eV": 0.263, "harmonic_wavenumbers_cm⁻¹": "138 205 206 226 325 470 482 1073 1121", "atoms_Å": "Os 0.000 0.000 0.000; O -1.608 -0.393 -0.078; O 0.572 0.719 1.379; Cl 0.520 1.221 -1.711; Cl 1.182 -1.762 -0.428"}}, {"species": "OsO2Cl2⁻", "spin": "doublet", "⟨S²⟩_in_ωB97M-V": 0.77, "spins_relaxed": ["doublet", "quartet"], "starts_relaxed": {"by the learned potential": 44, "by DFT": 19}, "in_ωB97X-D3(BJ)": {"parts": [{"part": "Os", "count": 1, "Hirshfeld_charge_e": 0.4, "Hirshfeld_spin": 0.52}, {"part": "O", "count": 2, "distances_Å": {"Os–O": 1.723}, "Hirshfeld_charge_e": -0.39, "Hirshfeld_spin": 0.23}, {"part": "Cl", "count": 2, "distances_Å": {"Os–Cl": 2.305}, "Hirshfeld_charge_e": -0.31, "Hirshfeld_spin": 0.0}], "angles_degrees": {"Cl–Os–Cl": [87], "Cl–Os–O": [113], "O–Os–O": [115]}, "zero_point_energy_eV": 0.205, "harmonic_wavenumbers_cm⁻¹": "60 103 146 150 288 363 393 813 1000", "atoms_Å": "Os 0.000 0.000 0.000; O -1.647 -0.504 0.008; O 0.578 0.619 1.502; Cl 0.529 1.360 -1.784; Cl 1.428 -1.549 -0.932"}}], "notes_on_the_results": {"doubts": ["ωB97M-V is 0.40 eV from CCSD(T) for the anion's vertical detachment energy, so the main value is unsure.", "CCSD(T) is unsure, since its triples move it by 0.75 eV for e⁻ + OsO2Cl2 → OsOCl2⁻ + O (and over 0.6 eV for 2 more thresholds)."]}, "run_times": ["search over shapes, conformers and spins, with the learned potential OrbMol-v2, 3 runs (4 to 5 atoms): 15 to 19 s each on 4 vCPUs (AMD EPYC, Intel Xeon).", "ωB97X-D3(BJ) relaxations of a neutral species, with its vibrations, and its single points in four functionals and with spin–orbit coupling, and its ions at that structure, its Hartree–Fock orbitals and its dipole in small fields, in PySCF (5 atoms): 665 s on 8 vCPUs (AMD EPYC).", "CCSD(T) in a quadruple-zeta basis, in PySCF, 18 runs (4 to 5 atoms): 111 to 2,804 s each on 16 vCPUs (AMD EPYC, Intel Xeon).", "search over the ions' shapes, conformers and spins, with the learned potential OrbMol-v2, 3 runs (4 to 5 atoms): 27 to 36 s each on 4 vCPUs (AMD EPYC).", "ωB97X-D3(BJ) relaxations of a cation, with its vibrations, and its single points in four functionals and with spin–orbit coupling, in PySCF (5 atoms): 568 s on 8 vCPUs (AMD EPYC).", "ωB97X-D3(BJ) relaxations of an anion, with its vibrations, and its single points in four functionals and with spin–orbit coupling, in PySCF (5 atoms): 922 s on 8 vCPUs (AMD EPYC).", "ωB97X-D3(BJ) relaxations of a neutral species, with its vibrations, and its single points in four functionals and with spin–orbit coupling, and its ions at that structure, its Hartree–Fock orbitals and its dipole in small fields, in PySCF, 4 runs (1 to 4 atoms): 20 to 1,044 s each on 4 vCPUs (AMD EPYC, Intel Xeon).", "ωB97X-D3(BJ) relaxations of a cation, with its vibrations, and its single points in four functionals and with spin–orbit coupling, in PySCF, 4 runs (1 to 4 atoms): 7 to 1,237 s each on 4 vCPUs (AMD EPYC).", "ωB97X-D3(BJ) relaxations of an anion, with its vibrations, and its single points in four functionals and with spin–orbit coupling, in PySCF, 4 runs (1 to 4 atoms): 10 to 1,560 s each on 4 vCPUs (AMD EPYC).", "CCSD(T) in a quadruple-zeta basis, in PySCF, 6 runs (1 atoms): 5 to 10 s each on 4 vCPUs (AMD EPYC)."]}